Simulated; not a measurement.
{"material": "amorphous Sn₇₇Zn₁₃W₁₀ oxide", "family": "amorphous oxide semiconductors", "design": {"base": "Sn", "second": "Zn", "second_percent": 13, "third": "W", "third_percent": 10, "fourth": null, "fourth_percent": 0}, "nominal_atomic_percent": {"O": 66.33, "Sn": 25.93, "W": 3.37, "Zn": 4.38}, "method": "One cell of this glass, which learned potentials quenched from the melt and DFT then relaxed. One cell's values scatter about the glass's. Springs kept the hot anions from pairing. So fast a quench leaves more disorder than a real glass has, and the composition may really crystallise or unmix. VASP then calculated the cells in r²SCAN+rVV10 at one k-point, without spin. A cell counts as relaxed if no force is over 0.15 eV/Å. A learned potential proposes how the ions follow a strain or a field, and directions in which it slides are pinned. That can leave one cell's modulus a fifth too high. The moduli are Voigt's averages, an upper bound. Neighbours are counted within 1.32 times the cation's usual distance to its three nearest anions, and their means are over the cations. The mean bond length averages each kind of bond's median. The formation energy is from the elements' crystals and molecules, whose runs had their own cutoff and k-meshes, with no correction. The electrons' responses are plain r²SCAN's. ε∞ is from our DFT code, by perturbation theory on a 3×3×3 mesh, with the cells as VASP had relaxed them. The ions' part of κ is VASP's, with Born charges from a finite field at one k-point. The spectrum is VASP's, of independent electrons on a 3×3×3 mesh, with the empty bands raised by HSE06's shift. Tauc's line is fitted where α is 30,000 to 200,000 per cm, and no gap is given where it ends well below the cells' lowest transitions. The index is at 633 nm, from our DFT code's ε∞, with that spectrum's dispersion.", "check_against_measurements": {"summary": "Against measurements on dense films and bulk glasses of oxides and oxynitrides, this method's mean error, and its root-mean-square error in a change, were: density 1% low and 5% (45 cases); Young's modulus 18% low and 21% (29 cases); index 1% high and 3% (34 cases); dielectric constant κ 3% low and 37% (76 cases); Tauc gap 13% low and 23% (31 cases, and 1 with no value). Over amorphous materials of all sorts, they were 1% high and 2% for 50 bond lengths, and 1% high and 13% for 53 coordination numbers. No formation energy or thermal conductivity was compared. Those cases had ε∞ from VASP's finite field at one k-point, so the index and κ with our DFT code's ε∞ haven't been compared with measurements.", "properties": {"density": {"bar": "met", "least_change_taken_as_resolved": "12%"}, "Young's modulus": {"bar": "missed, with an error in a change of 21% (23% among films), against a bar of 11% and 64% for predicting no change", "least_change_taken_as_resolved": "26%"}, "refractive index": {"bar": "missed, with an error in a change of 4.1% among films, against a bar of 3.5% and 19% for predicting no change", "least_change_taken_as_resolved": "7%"}, "dielectric constant κ": {"bar": "missed, with an error in a change of 37% (45% among films), against a bar of 15% and 90% for predicting no change", "least_change_taken_as_resolved": "57%"}, "mean bond length": {"bar": "missed, with an error in a change of 2.7% among films, against a bar of 2% and 22% for predicting no change", "least_change_taken_as_resolved": "4%"}, "mean coordination number": {"bar": "missed, with an error in a change of 13% (15% among films), against a bar of 10% and 69% for predicting no change", "least_change_taken_as_resolved": "17%"}}}, "atoms_in_the_cell": {"O": 66, "Sn": 26, "W": 3, "Zn": 5}, "density_g_per_cm3": 6.098, "youngs_modulus_gpa": 88.715, "mean_coordination": 5.5, "mean_bond_length_angstrom": 2.04, "formation_energy_ev_per_atom": -1.746, "static_dielectric_constant": 12.88, "refractive_index": 2.037, "tauc_gap_ev": 2.904, "bulk_modulus_gpa": 79.553, "shear_modulus_gpa": 33.754, "electronic_dielectric_constant": 3.966, "hse06_gap_between_levels_at_gamma_ev": 2.7, "failures": [], "structure_from_the_learned_potential": {"cubic_cell_side_angstrom": 11.151, "positions_angstrom": {"O": [[7.339, 2.52, 7.624], [0.843, 9.986, 5.071], [9.405, 8.814, 7.34], [0.118, 8.136, 2.706], [11.136, 2.696, 3.898], [3.204, 8.756, 3.382], [7.516, 6.659, 5.935], [1.843, 7.361, 0.901], [2.026, 3.973, 8.919], [3.067, 2.936, 11.07], [5.531, 4.148, 1.69], [3.795, 10.705, 5.6], [5.95, 8.944, 4.95], [10.677, 0.422, 2.688], [2.537, 0.436, 3.144], [5.546, 10.318, 2.859], [3.302, 4.93, 4.814], [0.835, 1.13, 6.739], [8.275, 8.197, 9.67], [8.896, 9.111, 4.307], [2.825, 1.221, 8.493], [3.693, 6.195, 2.207], [10.013, 0.518, 5.171], [10.098, 6.322, 8.932], [1.883, 9.817, 7.826], [3.286, 3.421, 2.898], [8.102, 3.093, 10.373], [0.918, 5.146, 2.999], [1.473, 10.172, 0.874], [1.41, 6.6, 7.717], [4.311, 0.444, 0.896], [7.964, 0.532, 2.256], [0.79, 1.22, 10.019], [9.207, 5.85, 3.375], [5.289, 1.686, 3.036], [7.575, 5.491, 8.809], [9.457, 7.71, 0.93], [0.313, 8.559, 9.837], [10.05, 10.259, 0.117], [4.686, 5.668, 7.077], [10.568, 10.997, 8.414], [1.27, 4.537, 6.169], [7.141, 7.823, 2.208], [6.302, 7.663, 7.992], [3.684, 7.939, 6.519], [10.823, 4.725, 0.146], [7.409, 0.894, 4.757], [5.721, 6.592, 10.915], [0.479, 2.485, 1.083], [5.321, 1.442, 9.246], [8.858, 3.118, 2.332], [6.477, 4.261, 4.507], [5.254, 4.047, 9.357], [8.102, 5.385, 0.52], [7.904, 0.427, 9.346], [6.749, 10.192, 0.332], [4.438, 8.724, 1.168], [10.491, 3.664, 8.909], [6.306, 1.936, 0.547], [5.253, 6.649, 4.207], [4.889, 2.254, 5.959], [2.267, 2.041, 5.036], [3.509, 7.024, 9.537], [9.672, 5.624, 6.514], [1.772, 7.253, 4.948], [8.67, 3.146, 5.202]], "Sn": [[0.858, 3.287, 10.406], [0.134, 8.515, 0.662], [0.106, 0.566, 0.764], [2.6, 9.176, 5.397], [2.758, 6.051, 6.382], [6.771, 2.544, 5.656], [9.151, 1.598, 3.713], [0.748, 0.761, 4.413], [9.128, 7.772, 2.889], [9.679, 9.524, 9.32], [4.762, 4.84, 3.459], [8.436, 7.08, 7.817], [3.725, 2.834, 9.153], [0.07, 5.093, 7.67], [5.507, 6.016, 8.978], [3.82, 7.012, 0.33], [4.23, 2.443, 1.43], [5.392, 8.288, 3.051], [7.379, 3.653, 1.123], [9.195, 4.915, 10.041], [4.003, 1.169, 4.537], [1.654, 3.796, 4.295], [3.205, 10.21, 1.862], [5.626, 7.361, 6.134], [1.796, 6.958, 2.952], [8.437, 5.132, 5.008]], "W": [[1.222, 0.324, 8.207], [6.37, 0.194, 1.523], [7.041, 1.915, 9.279]], "Zn": [[10.646, 4.093, 2.038], [10.11, 9.744, 5.75], [1.918, 8.045, 8.873], [7.335, 10.176, 4.683], [7.519, 7.454, 0.223]]}}, "structure_relaxed_by_dft": {"cubic_cell_side_angstrom": 11.099, "positions_angstrom": {"O": [[7.37, 2.445, 7.64], [0.827, 9.96, 5.009], [9.282, 8.824, 7.301], [0.106, 8.154, 2.695], [11.072, 2.71, 3.853], [3.161, 8.728, 3.396], [7.474, 6.626, 5.913], [1.816, 7.351, 0.888], [2.063, 3.897, 8.805], [3.065, 2.916, 10.968], [5.491, 4.113, 1.652], [3.791, 10.65, 5.581], [5.921, 8.913, 4.952], [10.615, 0.428, 2.663], [2.54, 0.475, 3.086], [5.445, 10.294, 2.86], [3.309, 4.876, 4.81], [0.874, 1.225, 6.758], [8.202, 8.166, 9.638], [8.863, 9.084, 4.298], [2.874, 1.08, 8.512], [3.671, 6.177, 2.204], [9.99, 0.559, 5.171], [10.053, 6.31, 8.876], [1.86, 9.73, 7.646], [3.227, 3.433, 2.844], [8.13, 3.032, 10.33], [0.909, 5.17, 2.987], [1.465, 10.151, 0.849], [1.399, 6.548, 7.694], [4.296, 0.445, 0.875], [7.907, 0.517, 2.306], [0.754, 1.212, 9.937], [9.171, 5.823, 3.326], [5.267, 1.715, 3.021], [7.554, 5.43, 8.742], [9.412, 7.662, 0.91], [0.269, 8.614, 9.757], [9.949, 10.262, 0.133], [4.68, 5.591, 7.057], [10.506, 10.938, 8.29], [1.256, 4.487, 6.128], [7.095, 7.791, 2.223], [6.265, 7.613, 7.983], [3.678, 7.879, 6.528], [10.826, 4.739, 0.12], [7.362, 0.908, 4.786], [5.682, 6.524, 10.878], [0.502, 2.497, 1.064], [5.358, 1.353, 9.201], [8.807, 3.11, 2.326], [6.445, 4.23, 4.474], [5.277, 3.957, 9.321], [8.069, 5.356, 0.51], [7.949, 0.294, 9.328], [6.731, 10.08, 0.385], [4.405, 8.673, 1.152], [10.457, 3.636, 8.851], [6.33, 1.888, 0.502], [5.227, 6.615, 4.2], [4.869, 2.234, 5.999], [2.267, 2.033, 4.988], [3.465, 6.963, 9.481], [9.65, 5.643, 6.433], [1.752, 7.216, 4.969], [8.645, 3.153, 5.216]], "Sn": [[0.895, 3.279, 10.328], [0.115, 8.502, 0.632], [0.103, 0.589, 0.748], [2.547, 9.145, 5.487], [2.755, 5.991, 6.373], [6.749, 2.555, 5.688], [9.103, 1.613, 3.72], [0.755, 0.768, 4.336], [9.092, 7.758, 2.871], [9.514, 9.586, 9.285], [4.735, 4.819, 3.427], [8.39, 7.069, 7.794], [3.749, 2.751, 9.047], [0.051, 5.066, 7.601], [5.493, 5.942, 8.945], [3.78, 6.964, 0.32], [4.171, 2.427, 1.42], [5.345, 8.261, 3.062], [7.344, 3.626, 1.1], [9.173, 4.892, 9.988], [4.01, 1.159, 4.532], [1.642, 3.791, 4.254], [3.19, 10.156, 1.854], [5.597, 7.326, 6.123], [1.779, 6.983, 2.961], [8.394, 5.126, 4.963]], "W": [[1.211, 0.304, 8.156], [6.33, 0.188, 1.527], [7.078, 1.807, 9.286]], "Zn": [[10.584, 4.135, 2.019], [10.062, 9.736, 5.752], [1.861, 8.015, 8.827], [7.314, 10.141, 4.719], [7.45, 7.441, 0.237]]}}, "run_times": ["r²SCAN response to a field in our DFT code, 4 runs (98 to 102 atoms): 29 to 46 s each on one H100."]}